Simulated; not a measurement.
{"formula": "CaZn6Ga6", "space_group": "Immm", "property": "relaxed structure and formation energy", "method": {"name": "r²SCAN", "program": "dft", "known_error": "On alloys and other crystals with few anions or none in our tests, it missed measured formation enthalpies by 0.05 eV per atom and volumes by 1.5% on average. Its competing phases and elements may have used any of our builds. Put on one zero, their energies agreed within 0.13 meV per atom in nine of ten, but about one magnetic run in fifty ended in another state."}, "notes": ["A learned potential took the relaxation's first steps, and DFT finished it. No distortion of lower symmetry was looked for, except any that an order of spins or orbitals brings, so the crystal may be unstable against one.", "The hull is built from a list of measured and predicted phases of these elements, in the same method. Most of those were relaxed by a learned potential and then loosely by DFT, which in a few left the potential's cell as it was.", "The states at the Fermi level are averaged over about 0.1 eV.", "A label such as Zn1 counts that element's sites, in the structure's order.", "The formation energy is relative to fcc Ca, hcp Zn and α-Ga.", "Our list of phases has no other structure of this formula, so none was compared."], "values": {"formation_energy_eV_per_atom": -0.094, "energy_above_hull_meV_per_atom": 91, "cohesive_energy_eV_per_atom": 2.24, "band_gap_eV": 0.0, "states_at_fermi_level_per_eV_per_atom": 0.25, "unenhanced_sommerfeld_coefficient_mJ_per_K2_per_mol_of_atoms": 0.6, "density_g_per_cm3": 6.49, "volume_Å3_per_atom": 16.75, "magnetic_order": "none", "dimensions_of_bonding": 3, "is_polar": false, "nearest_neighbours_Å": {"Ga–Ga": 2.6, "Zn–Zn": 2.64, "Zn–Ga": 2.66, "Ca–Ga": 3.15}, "neighbours": {"Ca": "8 Ga (4 at 3.15 and 4 at 3.22 Å) and 12 Zn (4 at 3.40 and 8 at 3.44 Å)", "Zn1": "4 Zn at 2.64 Å, 6 Ga (2 at 2.67, 2 at 2.76 and 2 at 2.93 Å) and 2 Ca at 3.40 Å [distorted icosahedron]", "Zn2": "4 Zn (2 at 2.64 and 2 at 2.72 Å), 6 Ga (2 at 2.66, 2 at 2.76 and 2 at 2.79 Å) and 2 Ca at 3.44 Å [icosahedron]", "Ga1": "7 Ga (1 at 2.60, 2 at 3.07 and 4 at 3.30 Å), 6 Zn (4 at 2.79 and 2 at 2.93 Å) and 1 Ca at 3.15 Å", "Ga2": "7 Ga (1 at 2.70, 2 at 3.07 and 4 at 3.30 Å), 6 Zn at 2.76 Å and 1 Ca at 3.15 Å", "Ga3": "6 Zn (4 at 2.66 and 2 at 2.67 Å), 4 Ga at 3.07 Å and 2 Ca at 3.22 Å"}, "lowest_mixture_of_other_formulas": [{"formula": "Ca4Zn51", "space_group": "R-3", "share_of_atoms": 0.45, "formation_energy_eV_per_atom": -0.196, "structure_is_from": "the Materials Project"}, {"formula": "Ga", "share_of_atoms": 0.329}, {"formula": "CaZnGa3", "space_group": "I-4m2", "share_of_atoms": 0.221, "formation_energy_eV_per_atom": -0.438, "structure_is_from": "Alexandria"}], "energy_above_that_mixture_meV_per_atom": 91}, "structure": {"cell": {"a": 5.431, "b": 8.9, "c": 9.009}, "sites": [["Ca", "2a", 0, 0, 0], ["Zn", "4h", 0, 0.2706, 0.5], ["Zn", "8k", 0.25, 0.25, 0.25], ["Ga", "4g", 0, 0.3537, 0], ["Ga", "4i", 0, 0, 0.3501], ["Ga", "4j", 0.5, 0, 0.1917]], "relaxed_in": "r²SCAN", "before_relaxation": {"source": "a calculated one from the Alexandria database", "space_group": "Immm", "cell": {"a": 5.302, "b": 9.193, "c": 9.377}, "sites": [["Ca", "2a", 0, 0, 0], ["Zn", "4h", 0, 0.2738, 0.5], ["Zn", "8k", 0.25, 0.25, 0.25], ["Ga", "4g", 0, 0.3529, 0], ["Ga", "4i", 0, 0, 0.3491], ["Ga", "4j", 0.5, 0, 0.1921]]}}, "notes_on_the_results": {"notes": ["No lower state came from starting with parallel spins."]}, "run_times": {"relaxation_and_ground_state": ["The learned potential PET-MAD, first guess at the structure, which DFT may not use (13 atoms): 11 s on 4 vCPUs (Intel Xeon).", "r²SCAN single point, 4 runs (13 atoms): from 10 s (160 k-points, light settings) to 18 s (160 k-points, spin-polarised, light settings) on 4 vCPUs (AMD EPYC), summing to 60 s.", "r²SCAN single point (13 atoms, 500 k-points): 11 s on 16 vCPUs (AMD EPYC).", "r²SCAN relaxation, 3 runs (13 atoms): from 8 s (180 k-points, 2 steps) to 26 s (500 k-points, 7 steps) on 16 vCPUs (AMD EPYC), summing to 53 s.", "r²SCAN single point with band energies (13 atoms, 256 k-points, bands at 195 k-points): 20 s on 16 vCPUs (AMD EPYC).", "Together these used 27 vCPU-minutes."]}}